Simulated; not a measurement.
{"material": "amorphous SiO₂/largely crystalline HfO₂ with an oxide layer of 50% Mo and 50% Ti", "family": "dipole layers between amorphous silica and largely crystalline hafnia", "design": {"dopant": "Mo", "codopant": "Ti", "share": 50}, "added_cations_1e14_per_cm2": {"Mo": 3.63, "Ti": 3.63}, "method": "Learned potentials made this structure. NEP89 quenched the two films, and PET-MAD relaxed them, and then, with every mass set to 25 u, melted the middle of the stack at 5000 K, held it at 3200 K for 4.5 ps, cooled it to 1400 K in 9 ps and then to 100 K, and relaxed it. r²SCAN in our DFT code at 500 eV (PAW, Γ point, dipole correction) then relaxed it for up to 12 steps, towards 0.12 eV/Å. Atoms tagged 0 stayed where the potentials put them, and those tagged 2 moved as one body. The undoped stacks' and crystalline oxides' values were calculated beforehand in our DFT code, with the same PAW files. A threshold shift is the vacuum step of a blank, which is the same stack with a layer of HfO₂, less this stack's.", "check_against_measurements": {"summary": "This method missed its check against measured shifts twice. At first, against the stack with no layer, only three of La, Al, Y, Mg and Sc had the right sign, where four were asked. The blank was brought in after that, and Ti, Ta, Sr and three lanthanides were tried, the last with Y standing in for them in the melt. Differences between layers were then 0.32 V off (root mean square), where 0.25 was allowed and predicting no change gives 0.44. Against the blank, ten of the 11 shifts were too negative, and two of the three measured as positive weren't reproduced. The most negative shift was about twice the largest reported for it, and for the four new elements with negative measured shifts, differences were no better than predicting none. So the check supports a large change's direction, and not its size. Most measured doses are unknown, and two values are inferred from abstracts. The other elements, and the gap, thickness and energy, are unchecked.", "properties": {"threshold shift": {"bar": "missed, with differences between layers 0.32 V off, where 0.25 was allowed and predicting no change gives 0.44, and two of three measured positive shifts not reproduced", "least_change_taken_as_resolved": "0.75 V"}}}, "limits": "There is no silicon channel, gate metal or fixed charge, and the layer was put at the interface by hand. The potentials have no explicit long-range electrostatics. PET-MAD's energies favour large dipoles more than r²SCAN's do, so it probably exaggerates differences between layers. The slab's free faces can set its gap. The melt's height is fixed by an assumed volume for each oxide, which the added thickness mostly repeats.", "zero_of_the_shifts": "The blank only adds HfO₂ to HfO₂, which should shift nothing, yet its vacuum step lies 0.26 ± 0.05 V from that of the stack with no layer, for an unknown cause. So the zero of these shifts is unsure by about that much, and those from the blank were mostly more negative than the measured ones.", "cells": 127, "threshold_shift_V": {"mean": -0.268, "standard_error": 0.067}, "added_thickness_angstrom": {"mean": 3.44, "standard_error": 0.025}, "slab_gap_r2SCAN_plus_HSE06_opening_eV": {"mean": 3.312, "standard_error": 0.046}, "energy_per_cation_from_crystalline_oxide_eV": {"mean": -0.005, "standard_error": 0.035}, "single_cells_shifts_V": [0.07, -1.52, -0.36, 0.5, -1.89, 1.36, 0.43, -0.62, -0.6, -0.34, -1.16, 0.36, 0.36, -1.34, -0.68, -0.83, -1.1, 0.81, 0.88, -0.68, -1.56, -0.73, 0.39, 0.41, -0.31, -0.71, 0.2, 1.1, -0.05, 0.69, -1.05, -1.26, -0.13, 0.27, -1.08, -1.05, -0.74, -1.86, -0.77, -0.9, 1.03, 0.02, 0.36, 0.05, -0.2, -2.54, 0.14, 0.22, -0.64, 0.2, -0.2, 0.03, -0.12, 0.29, 0.47, -1.1, -0.98, -0.09, -0.15, 0.38, -0.43, -0.96, -0.21, -0.55, -0.13, 0.59, -0.45, -0.24, 0.17, -1.0, -0.15, 1.56, -1.36, -0.72, -0.63, 0.04, -0.74, -0.23, 0.08, -0.23, -0.53, -0.98, -0.96, 1.3, -0.15, -0.17, -0.11, -0.8, -0.27, -1.27, -0.46, 0.71, 0.27, 1.1, -0.14, -0.79, -0.47, -0.25, -1.31, -0.64, -0.71, -1.43, 0.82, -0.1, -0.6, -0.73, -0.04, -0.01, -0.2, -1.12, -0.07, -0.82, 0.14, 0.97, 0.12, 0.24, -0.61, -0.61, -0.96, -0.61, -0.66, 0.99, -1.1, -0.42, 2.09, 0.09, 1.19], "report": "Means over 127 cells, each ± its standard error. Learned potentials melted, quenched and relaxed them, and r²SCAN relaxed their middles further.\nLeft out: 1 because the gap was under 0.2 eV.\nThreshold shift from the blank: −0.27 ± 0.07 V. Single cells scatter by 0.76 V, with quartiles of −0.74, −0.23 and +0.18 V.\nThat is a dipole of −0.10 ± 0.02 D for each added cation, counted positive where the hafnia's side is positive.\nFrom the stack with no layer, the shift would be −0.00 ± 0.07 V. The check against measurements didn't settle which zero is better.\nFormal ionic charges on the same atoms, with no electronic screening, would give −0.25 ± 0.37 V from the blank.\nIn 4 of the cells, HSE06 at fixed atoms moves the shift by −0.03 ± 0.02 V. That isn't included.\nNo measured shift was compared for Mo.\nMeasured with Ti alone, in other stacks: about +0.25 V for 1 nm of its oxide (Maeng et al., Applied Physics Letters 96, 082905, 2010).\nMo: effective coordination number 4.1, with Mo–O bonds of 1.79 Å. Of its oxygens, 14% also bind Si and 46% Hf. Its depths have a standard deviation of 1.6 Å.\nTi: effective coordination number 4.4, with Ti–O bonds of 1.87 Å. Of its oxygens, 24% also bind Si and 51% Hf. Its depths have a standard deviation of 2.2 Å.\nAgainst the stack with no layer, Si–O–Si bridges change by +0.1 ± 0.2 a cell, and oxygens on just one Si by −0.1 ± 0.3. Against the blank, whose HfO₂ itself opens about two bridges, they change by +2.2 ± 0.2 and −4.3 ± 0.3.\nThickness added to the stack with no layer: +3.44 ± 0.02 Å. The melt was held 3.27 Å taller, by an assumed 45.1 Å³ for each added cation with its oxygen, so this thickness mostly repeats an input.\nGap of the whole slab: 3.31 ± 0.05 eV, against 5.09 in the blank. It is r²SCAN's mean of 2.22 eV, plus the 1.09 eV that HSE06 adds in 4 of the cells.\nIn r²SCAN the highest filled state lies 95% on O, with 51% in the two unmelted outer layers. In r²SCAN the lowest empty state lies 51% on Mo, 36% on O, 11% on Ti, with 1% in the two unmelted outer layers. A state's shares are as our DFT code divides it among the atoms, and another division would give other shares.\nEnergy to take in a cation from MoO₃ (space group 52, relaxed in r²SCAN in VASP) and TiO₂ (space group 136, relaxed in r²SCAN in VASP): −0.01 ± 0.04 eV. It includes what the fast quench leaves in the glass.\nr²SCAN's root mean square force on the melted atoms was 0.20 eV/Å before it relaxed them. The largest force left in a cell has a median of 0.10 eV/Å, and is at most 1.25.", "run_times": ["melt and quench of 2 cells with the learned potential PET-MAD, 64 runs (172 atoms): 2,129 to 6,232 s each on 4 vCPUs (AMD EPYC, Intel Xeon).", "r²SCAN relaxation in our DFT code, 128 runs (172 atoms): 163 to 1,168 s each on 16 vCPUs (AMD EPYC, Intel Xeon).", "HSE06 single point in our DFT code, 4 runs (172 atoms): 788 to 1,011 s each on 16 vCPUs (AMD EPYC)."]}